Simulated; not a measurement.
{"formula": "Sr3Hf2O7", "space_group": "I4/mmm", "property": "Bader charges", "method": {"name": "r²SCAN, with Bader's analysis of the density", "program": "our DFT code", "known_error": "In our tests on over 100 crystals, our DFT code's and VASP's mean charges of an element differed by 0.01 e in the median, and by about 0.3 e at most, in perchlorates, where our DFT code's match a calculation with all the electrons."}, "notes": ["A Bader charge is not an oxidation state: in a salt it's usually smaller, and in an alloy it also counts how the atoms share the space.", "Our own script averages the atoms' charges, and gives any maximum of the density on a bond between two like atoms of a non-metal or metalloid to those atoms.", "The values leave out spin–orbit coupling.", "The remaining notes are on the crystal's structure and ground state.", "The gap in r²SCAN is typically 20 to 30% too narrow, by our tests."], "caution": "The crystal's structure or ground state is in some doubt; see the notes after the results.", "values": {"mean_charges_e": {"Sr": 1.62, "Hf": 2.67, "O": -1.45}, "mean_basin_volumes_Å3": {"Sr": 17.4, "Hf": 9.5, "O": 15.0}}, "structure": {"cell": {"a": 4.108, "c": 20.902}, "sites": [["Sr", "2a", 0, 0, 0], ["Sr", "4e", 0, 0, 0.1865], ["Hf", "4e", 0, 0, 0.4004], ["O", "2b", 0, 0, 0.5], ["O", "4e", 0, 0, 0.3014], ["O", "8g", 0, 0.5, 0.0979]], "relaxed_in": "r²SCAN", "starting_structure": "a calculated one from the Alexandria database"}, "ground_state": {"method": "r²SCAN", "program": "our DFT code", "energy_above_hull_meV_per_atom": 27, "magnetic_order": "none"}, "notes_on_the_results": {"notes": ["The remaining notes are on the crystal's structure and ground state.", "Another structure of this formula, one from the Materials Project in space group Ccce, lies 15 meV per atom below the crystal."]}, "run_times": {"this_property": ["Our DFT code, r²SCAN single point with Bader charges (12 atoms, 243 k-points): 14 s on 4 vCPUs (AMD EPYC)."]}}